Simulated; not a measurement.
{"formula": "CaMg3O4", "space_group": "Pmmm", "property": "lattice thermal conductivity", "of": {"temperature_K": 600}, "method": {"name": "the phonons' Boltzmann equation with three-phonon, four-phonon and isotope scattering, and wave-like tunnelling between branches, on forces from r²SCAN", "program": "The DFT code, phono3py 4.13 and FourPhonon 1.3, with our own scripts for the force constants", "known_error": "In our test of r²SCAN near 300 K on 7 crystals with such strongly damped phonons, it was typically a factor of 1.4 from the measured value, and mostly too low."}, "notes": ["Ca and Mg are ordered here on sites with like surroundings, over which a real sample may mix them at random. The conductivity is the ordered model's. Scattering by disorder is left out, so the disordered alloy's may be several times lower, above all where it mixes unlike masses.", "The conductivity is a mean over directions, for the perfect lattice as it is at 0 K, whether or not that survives to this temperature.", "The force constants were fitted to the forces in 140 randomly displaced supercells, with Born charges found by perturbation theory with r²SCAN.", "The strongest bonds set the cubic forces' share, which says little of a loosely held atom.", "The carriers' medians are weighted by the heat that each mode carries, and that of the free path needn't be the product of the other two. These medians follow whichever modes still carry the heat, so more scattering can raise them.", "Branches are counted from the lowest at each wavevector.", "The phonons' mesh has 1,155 wavevectors, and a listed mode's share of the heat is that of all its equivalent wavevectors together. The modes nearest Γ also stand for the longer waves that the mesh misses, so their shares, and those of the lowest frequencies, depend on the mesh. The four-phonon rates are sampled at random, so the lifetime and share of a mode that is scattered mostly that way can be far off.", "Tunnelling between branches is in the conductivity, and is left out of the shares of the heat and of the medians.", "An element's sites are numbered in the order in which the structure lists them.", "Wavevectors q are in the reciprocal axes of the conventional cell.", "The remaining notes are on the crystal's structure and ground state.", "The gap in r²SCAN is typically 20 to 30% too narrow, by our tests."], "caution": "Some of these results are doubtful; see the notes after them.", "structure": {"cell": {"a": 3.067, "b": 4.426, "c": 6.198}, "sites": [["Ca", "1a", 0, 0, 0], ["Mg", "1c", 0, 0, 0.5], ["Mg", "2t", 0.5, 0.5, 0.2617], ["O", "1e", 0, 0.5, 0], ["O", "1g", 0, 0.5, 0.5], ["O", "2s", 0.5, 0, 0.2734]], "relaxed_in": "r²SCAN", "starting_structure": "a calculated one from the Open Quantum Materials Database"}, "values": {"conductivity_W_per_m_K": 5.0, "conductivity_by_axis_W_per_m_K": {"a": 6.3, "b": 4.7, "c": 4.2}, "isotopically_pure_conductivity_W_per_m_K": 5.1, "conductivity_in_100_nm_grains_W_per_m_K": 4.0, "conductivity_by_axis_within_one_100_nm_grain_W_per_m_K": {"a": 4.9, "b": 3.6, "c": 3.4}, "frequency_below_which_heat_is_carried_in_100_nm_grains_cm-1": {"50%": 144, "90%": 422}, "percent_of_heat_by_the_lowest_three_branches_in_100_nm_grains": 62, "lattice_thermal_diffusivity_mm2_per_s": 1.4, "isochoric_heat_capacity_MJ_per_m3_K": 3.68, "heat_carriers": {"median_free_path_nm": 12, "median_speed_km_per_s": 5.2, "median_lifetime_ps": 2.1, "percent_of_heat_capacity_that_carries_half_the_heat": 0.53}, "frequency_below_which_heat_is_carried_cm-1": {"50%": 112, "90%": 391}, "percent_of_heat_by_frequency_cm-1": {"0 to 50": 17, "50 to 100": 32, "100 to 150": 15, "150 to 200": 8, "200 to 250": 4, "250 to 300": 4, "300 to 350": 5, "350 to 400": 5, "400 to 450": 4, "450 to 500": 2, "over 500": 4}, "percent_of_heat_by_branch": {"1": 15, "2": 42, "3": 15, "4": 2, "5": 1, "6": 1, "7 to 24": 24}, "modes_that_carry_the_most_heat": [{"branch": 2, "at": "q = (1/15, 0, 0)", "equivalent_wavevectors": 2, "frequency_cm-1": 42, "speed_km_per_s": 5.8, "lifetime_ps": 48, "percent_of_heat": 6.2}, {"branch": 2, "at": "q = (1/15, 1/11, 1/7)", "equivalent_wavevectors": 8, "frequency_cm-1": 74, "speed_km_per_s": 5.7, "lifetime_ps": 12, "percent_of_heat": 4.6}, {"branch": 2, "at": "q = (1/15, 0, 1/7)", "equivalent_wavevectors": 4, "frequency_cm-1": 63, "speed_km_per_s": 5.7, "lifetime_ps": 19, "percent_of_heat": 4.2}, {"branch": 1, "at": "q = (0, 1/11, 0)", "equivalent_wavevectors": 2, "frequency_cm-1": 40, "speed_km_per_s": 5.7, "lifetime_ps": 27, "percent_of_heat": 3.8}, {"branch": 2, "at": "q = (0, 1/11, 0)", "equivalent_wavevectors": 2, "frequency_cm-1": 40, "speed_km_per_s": 5.7, "lifetime_ps": 27, "percent_of_heat": 3.8}, {"branch": 1, "at": "q = (1/15, 0, 1/7)", "equivalent_wavevectors": 4, "frequency_cm-1": 61, "speed_km_per_s": 5.6, "lifetime_ps": 14, "percent_of_heat": 2.8}, {"branch": 3, "at": "q = (1/15, 1/11, 0)", "equivalent_wavevectors": 4, "frequency_cm-1": 92, "speed_km_per_s": 9.1, "lifetime_ps": 4.8, "percent_of_heat": 2.6}, {"branch": 3, "at": "q = (0, 1/11, 1/7)", "equivalent_wavevectors": 4, "frequency_cm-1": 96, "speed_km_per_s": 9.2, "lifetime_ps": 4.6, "percent_of_heat": 2.6}], "heat_capacity_weighted_anharmonic_linewidth_percent_of_frequency": 7.5, "that_linewidth_without_four_phonon_scattering_percent": 3.4, "cubic_forces_at_classical_thermal_displacements_percent_of_harmonic": 18, "four_phonon_percent_of_heat_carrying_phonons_scattering": 23, "tunnelling_percent_of_conductivity": 18}, "ground_state": {"method": "r²SCAN", "program": "dft", "energy_above_hull_meV_per_atom": 101, "magnetic_order": "none"}, "notes_on_the_results": {"notes": ["The conductivity would be 44% higher without four-phonon scattering, and unchanged in the relaxation-time approximation.", "Our own correction for the longest sound waves, which phono3py's mesh samples poorly, gives 12% of the conductivity.", "The grains' walls are taken to scatter every phonon. The conductivity in grains includes 0.91 W/(m K) of tunnelling, which was calculated again with the walls' scattering added to the modes' widths. The values by axis within one grain include tunnelling.", "Tunnelling isn't calculated again for the mean values without four-phonon scattering and with one isotope of each element, but is held at 0.91 W/(m K).", "By the fitted force constants, the lowest optical mode at Γ is 151 cm⁻¹, moving the atoms mostly along a, with 91% of its kinetic energy on O (90% on O1); and the lowest mode of the waves that double the cell, at q = (0, 0, 1/2), is 125 cm⁻¹, moving the atoms mostly along a, with 65% of its kinetic energy on O (55% on O1), 22% on Ca and 13% on Mg (13% on Mg2). A mode can be low because its atoms are heavy, so these shares needn't show which atom is held most loosely.", "At 600 K its phonons are strongly damped. Heat then also shifts their frequencies, which is left out, and can change the value by a third or more.", "A separate calculation of its harmonic spectrum, by frozen waves, found no imaginary mode at its own wavevectors."]}, "run_times": {"this_property": ["Drawing of randomly displaced supercells: 1 s on 4 vCPUs (AMD EPYC).", "r²SCAN single point, 142 runs: from 5 s (24 atoms, 12 k-points) to 16 s (40 atoms, 12 k-points) on 4 vCPUs (AMD EPYC), summing to 23 min.", "r²SCAN single point, 2 runs (40 atoms, 24 k-points): 6 to 11 s each on 16 vCPUs (AMD EPYC).", "r²SCAN DFPT permittivity and Born charges with their ground state (8 atoms, 108 k-points, further k-points of its own for the field's response): 15 s on 4 vCPUs (AMD EPYC).", "phono3py and FourPhonon, phonon Boltzmann transport with three-phonon scattering and randomly sampled four-phonon processes, after a fit of force constants to given forces (8 atoms, 1,155 three-phonon q-points): 2.7 min on 16 vCPUs (AMD EPYC).", "Together these used 2.3 vCPU-hours."]}}